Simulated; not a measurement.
{"formula": "CaSnSe2", "space_group": "P4/mmm", "property": "plasma frequency and Fermi velocity", "method": {"name": "r²SCAN+rVV10", "program": "The DFT code and BoltzTraP2 26.3.1", "known_error": "In our tests on 28 metals, its plasma frequencies missed the measured ones by 13% in the median and were mostly too high, most of all in the magnets Fe and FeSn, at 1.7 and 2.6 times the measured."}, "notes": ["The remaining notes are on the crystal's structure and ground state.", "The ground state's two gaps alone don't show whether spin–orbit coupling has inverted the bands."], "caution": "Some of these results are doubtful; see the notes after them.", "structure": {"cell": {"a": 4.21, "c": 5.959}, "sites": [["Ca", "1a", 0, 0, 0], ["Sn", "1d", 0.5, 0.5, 0.5], ["Se", "1b", 0, 0, 0.5], ["Se", "1c", 0.5, 0.5, 0]], "relaxed_in": "r²SCAN+rVV10", "starting_structure": "a calculated one, made by putting other elements into a structure from the Materials Project or the Crystallography Open Database and relaxing it with the learned potential PET-OMat"}, "values": {"plasma_frequency_eV": null, "rms_fermi_velocity_1e5_m_per_s": null, "resistivity_times_mean_free_path_1e-16_ohm_m2": null}, "ground_state": {"method": "r²SCAN+rVV10", "program": "dft", "energy_above_hull_meV_per_atom": 24, "magnetic_order": "none"}, "notes_on_the_results": {"notes": ["BoltzTraP2 interpolated the bands from 16400 irreducible k-points. The sums over the Fermi surface are at 300 K, without spin–orbit coupling. The plasma frequency is Drude's, unscreened. All electrons are taken to have one mean free path λ, which isn't calculated. Correlations that make electrons heavier are left out. The figures below failed a check, so they are only a guide, and aren't given as values.", "The plasma frequency is 0.31 eV in the ab plane and 0.20 along c, with a root mean square of 0.28. The root-mean-square velocity is 5.37 × 10⁵ m/s. On their own k-mesh, these sums have 0.003 states per eV and atom at the Fermi level.", "The resistivity times λ is 3000 × 10⁻¹⁶ Ω m² in the ab plane and 6800 along c, with a harmonic mean of 3700. A product of over 999 isn't given as a value, since it is only rough, and the k-mesh's noise can make it far too low.", "With under 0.02 states per eV and atom at the Fermi level the sums are unsure, since the k-meshes may miss or misjudge such small pockets of carriers. The valence and conduction bands overlap by next to nothing, if at all, so the number of carriers depends strongly on the temperature.", "The remaining notes are on the crystal's structure and ground state.", "The ground state's bands, in r²SCAN+rVV10, touch or overlap only slightly, and that functional can close a real gap."]}, "run_times": {"this_property": ["r²SCAN+rVV10 single point with band energies, 8 runs (4 atoms, 216 k-points): from 9 s (bands at 84 k-points) to 14 s (bands at 320 k-points) on 4 vCPUs (AMD EPYC), summing to 93 s.", "r²SCAN+rVV10 single point with band energies, 11 runs (4 atoms, 216 k-points): from 7 s (bands at 468 k-points) to 22 s (bands at 3,280 k-points) on 16 vCPUs (AMD EPYC), summing to 3.0 min.", "BoltzTraP2, band interpolation and Boltzmann transport, 5 runs (4 atoms): from 3 s (2 bands, 84 irreducible k-points) to 69 s (3 bands, 2,992 irreducible k-points) on 4 vCPUs (AMD EPYC), summing to 93 s.", "BoltzTraP2, band interpolation and Boltzmann transport, 2 runs (4 atoms, 3 bands): 6.6 min (8,096 irreducible k-points) and 25 min (16,400 irreducible k-points) on 32 vCPUs (AMD EPYC).", "Together these used 18 vCPU-hours."]}}